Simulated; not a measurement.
{"material": "amorphous Ta₀.₉Si₀.₁O₂.₄₅ on GaN", "family": "amorphous insulators on GaN and silicon carbide", "design": {"channel": "GaN", "host": "Ta", "guest": "Si", "share": 0.1, "nitrogen": 0}, "what": "one cell of amorphous Ta₀.₉Si₀.₁O₂.₄₅", "formula": "Ta26O71Si3", "method": "Quenched from the melt with the learned potential PET-MAD, which also gave the vibrations, and relaxed with its cell in r²SCAN (our DFT code). The gap with vibrations is from one snapshot, so its difference from the gap at rest is noisy. A gap is at Γ. It passes over one filled level for every 20 anions, and up to as many empty ones that are spread over fewer than ten atoms. The optical permittivity is from r²SCAN in VASP.", "check_against_measurements": {"summary": "Barriers for holes were compared with 18 photoemission values from three groups, mostly of simple oxides on GaN. A change of insulator within one group's values was 0.63 eV off, against 1.03 eV for predicting no change, but among the metal oxides alone it was hardly better than predicting no change. Barriers for electrons failed the same check (1.6 eV off, no better than no change), and oxynitrides, the interface's own dipole and the other properties are unchecked.", "properties": {"barrier for holes": {"bar": "missed, with an error in a change of 0.63 eV, where 0.5 was allowed and predicting no change gives 1.03", "least_change_taken_as_resolved": "0.65 eV"}}, "failed": {"barrier for electrons": "an error in a change of 1.63 eV, against a bar of 0.50 and 1.60 for predicting no change"}}, "known_limit": "Against 12 measured cases on GaN and SiC, ten of this method's conduction edges were within about 0.8 eV, as often high as low. MgO's was about 3 eV too low, and that of an oxide of Al and Ti 1.5 eV too high. So a change in the barrier for electrons between insulators was no better than predicting none.", "caveats": ["By our own rule, a cell is partly crystallised if its cations' strongest Bragg peak is over half a perfect crystal's. Glassy ones have 0.15 to 0.4 of it, and some lie between.", "The hybrid's gaps of these glasses can miss those of real films by about 2 eV either way. Silica's is 9.9 eV against a measured 8.9 (Afanas'ev and Stesmans, 2000), and MgO's barriers on GaN are 2.3 eV for holes and 0.1 for electrons, against a measured 1.2 and 2.8 (Supardan and colleagues, 2019)."], "quench_ps": 14.1, "partly_crystallised": false, "density_g_cm3": 6.04, "optical_permittivity_zz": 3.466, "gap_ev": {"r2scan": 4.043, "hse06": 5.11, "dielectric_dependent_pbe0": 6.24, "dielectric_dependent_pbe0_with_vibrations": 5.895}, "cations": {"Si": {"anions_around": 4.0, "median_bond_angstrom": 1.636}, "Ta": {"anions_around": 5.5, "median_bond_angstrom": 1.943}}, "largest_force_left_ev_angstrom": 0.042, "structure_from_learned_potential": {"lattice_angstrom": [[11.718, 0.0, 0.0], [0.0, 11.718, 0.0], [0.0, 0.0, 11.718]], "sites_fractional": [["O", 0.595, 0.2542, 0.2985], ["Ta", 0.2028, 0.2076, 0.2342], ["Ta", 0.6824, 0.0216, 0.8134], ["Ta", 0.7381, 0.7994, 0.2923], ["O", 0.4188, 0.9002, 0.9829], ["O", 0.8084, 0.4145, 0.2846], ["O", 0.3483, 0.4604, 0.3021], ["Ta", 0.012, 0.9596, 0.255], ["Ta", 0.7615, 0.7986, 0.0125], ["O", 0.7299, 0.6413, 0.9727], ["O", 0.1078, 0.6063, 0.105], ["O", 0.0764, 0.8485, 0.1703], ["Ta", 0.4777, 0.5655, 0.7019], ["Ta", 0.4072, 0.019, 0.0993], ["O", 0.8947, 0.5464, 0.7861], ["O", 0.7272, 0.8712, 0.8729], ["O", 0.9165, 0.7921, 0.0279], ["O", 0.2275, 0.04, 0.4986], ["Ta", 0.926, 0.8021, 0.5546], ["O", 0.1195, 0.488, 0.8445], ["Ta", 0.6122, 0.0845, 0.3205], ["Si", 0.357, 0.7713, 0.2836], ["O", 0.4495, 0.7034, 0.3604], ["O", 0.4332, 0.0509, 0.6126], ["O", 0.6046, 0.47, 0.1093], ["O", 0.801, 0.529, 0.523], ["O", 0.5318, 0.9583, 0.7971], ["O", 0.282, 0.0605, 0.1889], ["O", 0.7581, 0.1008, 0.2546], ["Ta", 0.7948, 0.0963, 0.0952], ["O", 0.2809, 0.451, 0.0464], ["O", 0.6333, 0.3851, 0.9129], ["Ta", 0.8645, 0.5351, 0.3773], ["O", 0.681, 0.7541, 0.1541], ["O", 0.0563, 0.8633, 0.6185], ["O", 0.3087, 0.8718, 0.622], ["O", 0.4077, 0.8567, 0.1853], ["Ta", 0.5987, 0.548, 0.9654], ["O", 0.4504, 0.0727, 0.3748], ["O", 0.7627, 0.1014, 0.9276], ["O", 0.1471, 0.3704, 0.2294], ["O", 0.8661, 0.896, 0.2716], ["Ta", 0.1125, 0.5777, 0.4962], ["O", 0.0835, 0.1103, 0.2811], ["O", 0.6326, 0.9189, 0.3215], ["O", 0.414, 0.2788, 0.5311], ["Ta", 0.3641, 0.1263, 0.492], ["O", 0.3208, 0.3404, 0.8648], ["O", 0.8075, 0.8954, 0.4896], ["Si", 0.7023, 0.9681, 0.547], ["O", 0.6772, 0.7064, 0.4119], ["O", 0.7576, 0.393, 0.6931], ["O", 0.1639, 0.5892, 0.3331], ["O", 0.5424, 0.0663, 0.1631], ["O", 0.943, 0.057, 0.1194], ["O", 0.2067, 0.4432, 0.5205], ["O", 0.6683, 0.0811, 0.4781], ["O", 0.0499, 0.9057, 0.4064], ["O", 0.3547, 0.2701, 0.1678], ["Ta", 0.3389, 0.3981, 0.4494], ["O", 0.6207, 0.1693, 0.763], ["O", 0.3168, 0.543, 0.7172], ["O", 0.1962, 0.7104, 0.5164], ["O", 0.2939, 0.6481, 0.9376], ["O", 0.6097, 0.5945, 0.5897], ["Ta", 0.3063, 0.2736, 0.0167], ["Ta", 0.0777, 0.741, 0.0293], ["Ta", 0.6332, 0.3282, 0.767], ["O", 0.0617, 0.588, 0.6543], ["O", 0.9687, 0.6808, 0.4641], ["Ta", 0.366, 0.7563, 0.0359], ["O", 0.4286, 0.5213, 0.52], ["O", 0.2749, 0.8455, 0.3644], ["Ta", 0.6728, 0.3638, 0.2131], ["O", 0.0478, 0.6906, 0.874], ["Ta", 0.5555, 0.6016, 0.4307], ["O", 0.5152, 0.3976, 0.6941], ["O", 0.8345, 0.7208, 0.6561], ["Ta", 0.1911, 0.8769, 0.5048], ["O", 0.756, 0.001, 0.6727], ["O", 0.1665, 0.2216, 0.0612], ["Ta", 0.2799, 0.4982, 0.8721], ["O", 0.0032, 0.4739, 0.4153], ["O", 0.7348, 0.948, 0.0821], ["O", 0.6037, 0.4859, 0.3418], ["O", 0.4692, 0.7314, 0.7095], ["O", 0.5049, 0.673, 0.021], ["O", 0.591, 0.886, 0.5683], ["Ta", 0.2168, 0.5117, 0.2041], ["O", 0.8481, 0.6605, 0.2817], ["O", 0.3877, 0.1332, 0.9848], ["O", 0.6439, 0.5754, 0.788], ["Ta", 0.7694, 0.5628, 0.6818], ["Ta", 0.4631, 0.8911, 0.6676], ["Si", 0.0303, 0.5804, 0.7898], ["O", 0.4609, 0.5282, 0.8679], ["O", 0.2096, 0.8249, 0.0096], ["O", 0.3135, 0.6769, 0.1844], ["O", 0.2689, 0.2451, 0.3826], ["O", 0.7418, 0.2628, 0.1103]]}, "structure_after_r2scan": {"lattice_angstrom": [[12.048, 0.038, -0.221], [0.038, 11.45, -0.173], [-0.221, -0.173, 11.813]], "sites_fractional": [["O", 0.5918, 0.2479, 0.3093], ["Ta", 0.2093, 0.2089, 0.2234], ["Ta", 0.6731, 0.014, 0.8162], ["Ta", 0.7517, 0.7948, 0.2939], ["O", 0.4188, 0.895, 0.9874], ["O", 0.782, 0.4288, 0.2956], ["O", 0.3382, 0.4724, 0.3043], ["Ta", 0.0074, 0.9722, 0.2477], ["Ta", 0.7635, 0.7904, 0.0122], ["O", 0.727, 0.6285, 0.9769], ["O", 0.1101, 0.6121, 0.0966], ["O", 0.065, 0.8632, 0.1542], ["Ta", 0.4865, 0.5642, 0.6984], ["Ta", 0.413, 0.0204, 0.1003], ["O", 0.9087, 0.5378, 0.7862], ["O", 0.7156, 0.8617, 0.8768], ["O", 0.9147, 0.7839, 0.0142], ["O", 0.233, 0.0506, 0.4978], ["Ta", 0.9183, 0.8047, 0.5779], ["O", 0.132, 0.4857, 0.8305], ["Ta", 0.612, 0.0762, 0.3285], ["Si", 0.3634, 0.777, 0.2882], ["O", 0.4608, 0.7161, 0.3663], ["O", 0.4397, 0.0533, 0.6036], ["O", 0.5873, 0.4642, 0.1114], ["O", 0.81, 0.5297, 0.5401], ["O", 0.5237, 0.9608, 0.7968], ["O", 0.2884, 0.0614, 0.1844], ["O", 0.7529, 0.0984, 0.2663], ["Ta", 0.7773, 0.0976, 0.107], ["O", 0.2794, 0.454, 0.0424], ["O", 0.6327, 0.3776, 0.9148], ["Ta", 0.8521, 0.549, 0.3853], ["O", 0.6958, 0.7443, 0.1565], ["O", 0.0527, 0.8807, 0.6066], ["O", 0.3076, 0.8759, 0.6185], ["O", 0.4106, 0.8601, 0.1912], ["Ta", 0.5951, 0.5409, 0.9694], ["O", 0.453, 0.0685, 0.3714], ["O", 0.7365, 0.0977, 0.9397], ["O", 0.1498, 0.3718, 0.2165], ["O", 0.8698, 0.9006, 0.2776], ["Ta", 0.1034, 0.5786, 0.4884], ["O", 0.0887, 0.1209, 0.2671], ["O", 0.6383, 0.907, 0.3254], ["O", 0.4101, 0.2854, 0.5316], ["Ta", 0.3679, 0.1299, 0.4848], ["O", 0.3307, 0.3368, 0.8633], ["O", 0.7992, 0.882, 0.4953], ["Si", 0.6967, 0.957, 0.554], ["O", 0.6992, 0.6729, 0.3978], ["O", 0.7626, 0.3861, 0.7012], ["O", 0.1461, 0.5893, 0.3256], ["O", 0.5502, 0.0601, 0.1653], ["O", 0.9259, 0.0731, 0.1249], ["O", 0.2063, 0.4504, 0.511], ["O", 0.667, 0.0734, 0.4864], ["O", 0.068, 0.9232, 0.3891], ["O", 0.3599, 0.2771, 0.1669], ["Ta", 0.3379, 0.4065, 0.4476], ["O", 0.628, 0.164, 0.7513], ["O", 0.3269, 0.536, 0.7109], ["O", 0.1813, 0.7166, 0.5093], ["O", 0.3016, 0.649, 0.931], ["O", 0.6158, 0.5951, 0.5899], ["Ta", 0.312, 0.2794, 0.0159], ["Ta", 0.079, 0.7463, 0.0213], ["Ta", 0.6381, 0.3256, 0.7656], ["O", 0.0615, 0.5897, 0.6477], ["O", 0.9562, 0.6915, 0.4752], ["Ta", 0.3674, 0.7519, 0.042], ["O", 0.4305, 0.5313, 0.5208], ["O", 0.2806, 0.8454, 0.37], ["Ta", 0.6527, 0.3652, 0.2243], ["O", 0.0572, 0.6942, 0.8643], ["Ta", 0.5573, 0.6044, 0.4349], ["O", 0.5232, 0.3932, 0.6869], ["O", 0.8393, 0.7232, 0.6818], ["Ta", 0.1872, 0.8855, 0.4986], ["O", 0.7533, 0.9839, 0.6812], ["O", 0.1784, 0.2184, 0.0516], ["Ta", 0.289, 0.4969, 0.8599], ["O", 0.988, 0.4782, 0.4138], ["O", 0.7361, 0.9393, 0.0877], ["O", 0.5738, 0.4761, 0.3461], ["O", 0.4699, 0.7312, 0.704], ["O", 0.5046, 0.6696, 0.0299], ["O", 0.5863, 0.8764, 0.5681], ["Ta", 0.2131, 0.5182, 0.2005], ["O", 0.8674, 0.6635, 0.2795], ["O", 0.3959, 0.1335, 0.988], ["O", 0.6451, 0.5692, 0.7878], ["Ta", 0.7763, 0.558, 0.6923], ["Ta", 0.4585, 0.8937, 0.6618], ["Si", 0.0388, 0.5775, 0.782], ["O", 0.4665, 0.5282, 0.8635], ["O", 0.2127, 0.8233, 0.0177], ["O", 0.3155, 0.6776, 0.1906], ["O", 0.2775, 0.2503, 0.3727], ["O", 0.7234, 0.2634, 0.1225]]}, "run_times": ["r²SCAN and HSE06 on the channel's crystal in our DFT code (4 atoms): 11 s on 16 vCPUs (Intel Xeon).", "melt, quench and vibrations of the glass with PET-MAD, 6 runs (100 atoms): 1,555 to 1,980 s each on 4 vCPUs (AMD EPYC).", "r²SCAN relaxation of the glass in our DFT code, 6 runs (100 atoms): 198 to 371 s each on 16 vCPUs (AMD EPYC, Intel Xeon).", "levels of the glass in our DFT code, once with HSE06 and twice with dielectric-dependent PBE0, 6 runs (100 atoms): 230 to 503 s each on 16 vCPUs (AMD EPYC, Intel Xeon).", "melt and quench of the insulator on the channel with PET-MAD, 10 runs (284 atoms): 719 to 1,578 s each on 16 vCPUs (AMD EPYC, Intel Xeon).", "r²SCAN relaxation of the stack in our DFT code, 10 runs (374 atoms): 384 to 669 s each on 16 vCPUs (AMD EPYC, Intel Xeon)."]}